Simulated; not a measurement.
{"formula": "TlVBr2F", "space_group": "P4/mmm", "property": "refractive index and optical absorption", "method": {"name": "r²SCAN+U+rVV10 by independent particles, moved to HSE06's gap, without excitons, local fields, phonons or spin–orbit coupling", "program": "dft", "known_error": "We have no test on magnets, and in our tests on 54 other crystals with direct gaps over 1.2 eV, it missed the refractive index measured below the gap by 3% on average."}, "notes": ["In a magnet one shift for all transitions is crude, and those within an ion's own shell, which colour many such crystals, are missing. If p, d or f levels of Tl form a band edge, spin–orbit coupling mixes them, which can brighten a weak or forbidden transition, though not one that parity forbids, and can shrink the spread between polarisations.", "Spin–orbit coupling, which is left out, narrows the band gap by an estimated 0.31 eV, and may move the onsets by as much. A solar cell's efficiency could be far from this one.", "HSE06 can hold up moments and open a false gap in a compound that is really a metal, as many with one d electron or a mixed valence are.", "The onsets share the error of HSE06's gap. In our tests on 44 magnetic insulators of 3d metals, HSE06 missed the measured gap, mostly an edge of absorption, by 0.7 eV on average, and was usually too wide.", "The remaining notes are on the crystal's structure and ground state.", "In our tests on five chlorides and bromides, the gap in r²SCAN with a U was up to 1.5 eV too narrow. We have tested no fluoride, whose gap may be several eV too narrow.", "With spin–orbit coupling a gap in r²SCAN+U+rVV10 is usually too narrow, so it needn't be nearer the real one than the gap without.", "r²SCAN+U+rVV10 can choose the wrong magnetic order, or give one to a crystal that really has none."], "structure": {"cell": {"a": 5.369, "c": 4.056}, "sites": [["Tl", "1a", 0, 0, 0], ["V", "1d", 0.5, 0.5, 0.5], ["Br", "2e", 0, 0.5, 0.5], ["F", "1c", 0.5, 0.5, 0]], "relaxed_in": "r²SCAN+U+rVV10 (U = 1 eV on V)", "starting_structure": "a calculated one from the Alexandria database"}, "values": {"refractive_index_at_long_wavelengths": 2.1, "electronic_permittivity": 4.39, "refractive_index_at_589_nm": 2.17, "refractive_index_at_589_nm_by_polarisation": {"across c": 2.2, "along c": 2.12}, "birefringence_at_long_wavelengths": 0.075, "birefringence_at_589_nm": 0.079, "abbe_number": null, "onset_of_direct_absorption_at_1_per_μm_eV": 3.32, "onset_above_band_gap_eV": 1.26, "onset_of_direct_absorption_at_10_per_μm_eV": 4.86, "direct_absorption_at_589_nm_per_μm": 0, "efficiency_of_an_ideal_solar_cell_0.5_μm_thick_by_direct_absorption_percent": 2.1}, "ground_state": {"method": "r²SCAN+U+rVV10", "program": "dft", "energy_above_hull_meV_per_atom": 74, "magnetic_order": "antiferromagnetic"}, "notes_on_the_results": {"notes": ["Every transition is moved up by 0.70 eV, which makes the least direct gap 2.06 eV, as in HSE06. That is also its band gap.", "The transition across r²SCAN+U+rVV10's least direct gap is forbidden or nearly so: its Kane energy 2|p|²/m is under 0.01 eV. The first transition at that point whose mean Kane energy is 1 eV or more lies 1.55 eV higher.", "Direct absorption that is under 1 per μm, but can still matter in a thick piece, begins at the least direct gap of 2.06 eV.", "Some polarisation reaches 1 per μm at 3.27 eV, and at 3.48 eV all of them do, a spread of 0.20 eV. By axis, it is first reached at 3.27 eV across c and 3.48 eV along c. In between, the strongest absorption falls back to 1.2 per μm, at 3.47 eV.", "Up to 9 eV, the mean ε₂, smoothed by 0.1 eV, has a peak of 8.0 at 5.9 eV.", "The mean index rises by 0.0627 from 656 to 486 nm, for an Abbe number of 18.7, which doesn't count, since the crystal absorbs at or near those wavelengths.", "Sunlight (AM1.5G) offers 13.2 mA/cm² above the band gap of 2.06 eV, of which a film 500 nm thick on a mirror, with no reflection at its front, absorbs 1.4. With only the radiative loss of a perfect absorber with that gap, a film's efficiency would be 2.1%."]}, "run_times": {"this_property": ["HSE06 single point with band energies (10 atoms, 3×3×3 k-mesh, bands at 4 k-points, spin-polarised): 22 s on 16 vCPUs (Intel Xeon).", "r²SCAN+U+rVV10 single point with independent-particle optics (10 atoms, 192 k-points, 48-point k-mesh for the optics, 101 bands, k·p interpolation between the k-points, spin-polarised): 3.3 min on 4 vCPUs (Intel Xeon).", "r²SCAN+U+rVV10 single point with independent-particle optics (10 atoms, 192 k-points, 1 k-point for the optics, 26 empty bands, spin-polarised): 66 s on 4 vCPUs (Intel Xeon).", "Together these used 23 vCPU-minutes."]}}